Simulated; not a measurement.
{"formula": "MnSO4", "space_group": "Cmcm", "property": "magnetocrystalline anisotropy and orbital moments", "method": {"name": "r²SCAN with spin–orbit coupling, in the projected form, by second variation, without the spins' canting", "program": "dft", "known_error": "On insulators with first-row d³ or high-spin d⁵ ions in our tests, it missed the measured anisotropy by up to 0.35 meV per magnetic atom. On eight of those in the DFT code, second variation missed by up to 0.13 meV, which was half of that crystal's measured value, and gave the wrong sign for one with a tiny anisotropy. r²SCAN has no unique form for spins that can tilt. On 60 random magnets with small cells, in the DFT code but with older PAW data and coarser k-meshes, the spin–orbit part in its multicollinear form, which we trust less, differed from the projected form's by a median of 21%, and had the other sign for 6."}, "notes": ["These values belong to the calculated collinear order, which may well not be the real one, and another order would have others.", "In the calculated order, spins are opposed in all of the Mn–Mn pairs at 3.41 Å and in none at 4.83 Å. The real crystal's pattern can be another.", "Spin–orbit coupling is added to the collinear state by second variation. In r²SCAN the spin moments within atomic spheres are Mn ±4.22 μB. This calculation leaves out the U, so its moments and gap differ from the ground state's. Without spin–orbit coupling, and on a rough k-mesh, the gap is about 3.8 eV.", "The anisotropy is for 0 K, and includes the dipolar energy.", "The remaining notes are on the crystal's structure and ground state.", "In our tests on oxides of divalent Mn or Ni, the gap in r²SCAN with a U was mostly too narrow, by up to 1.8 eV.", "r²SCAN+U can choose the wrong magnetic order, or give one to a crystal that really has none."], "caution": "Some of these results are doubtful; see the notes after them.", "values": {"anisotropy_constant_MJ_per_m3": 0.052, "anisotropy_energy_meV_per_magnetic_atom": 0.024, "easy_axis": "b", "hard_axis": "c", "direction_is_clear_of_the_known_error": false}, "structure": {"cell": {"a": 5.287, "b": 8.078, "c": 6.827}, "sites": [["Mn", "4a", 0, 0, 0], ["S", "4c", 0, 0.3535, 0.25], ["O", "8f", 0, 0.2543, 0.0711], ["O", "8g", 0.2301, 0.4621, 0.25]], "relaxed_in": "r²SCAN+U (U = 1.7 eV on Mn)", "starting_structure": "a measured one from the Crystallography Open Database"}, "ground_state": {"method": "r²SCAN+U", "program": "dft", "energy_above_hull_meV_per_atom": 0, "magnetic_order": "antiferromagnetic"}, "notes_on_the_results": {"notes": ["The easiest direction comes out as b. Spins along a cost 0.0237 meV per magnetic atom more, and along c, the hardest, 0.1218. The barrier between the first two is K = 0.052 MJ/m³. K is less than semilocal functionals usually miss by in an insulator, so which direction is easier isn't settled.", "In meV per magnetic atom, the energy along a less that along b is made of +0.0136 from spin–orbit coupling in second variation and +0.0101 from the dipolar fields between the atoms (without a sample's shape). Half the change in each element's spin–orbit energy is Mn +0.0143, S +0.0022, O −0.0024. That splits what two elements cause together equally between them, and would add up to the first part if second order were exact.", "Orbital moments projected on orthogonalised (Löwdin) atomic orbitals are all under 0.002 μB.", "The dipolar part is summed over the spin density of the run without spin–orbit coupling. It leaves out each atom's field on itself, taking an atom to be all the points that lie nearest to it. With touching spheres as the atoms, it would be −0.0016 meV per magnetic atom, in place of +0.0101.", "In its projected form, r²SCAN sees the spin density only along the direction that is being tested, so a tilt of the spins away from that direction has no exchange field. Symmetry lets the spins cant when they lie along some of these directions. The projected form leaves out the energy of that canting, which can exceed the whole anisotropy, and reverse its sign. Second variation in the multicollinear form, which includes canting but can also give an ion a false anisotropy, above all one of spin ½, would make the whole energy along a less that along b +0.0357 meV per magnetic atom, in place of +0.0237.", "The finest k-mesh has 672 points, with a smearing of 0.05 eV. The directions are compared by their free energies at that smearing. The PAW data and the cutoff, of 594 eV, are the defaults of the DFT code.", "The remaining notes are on the crystal's structure and ground state.", "In rougher runs, whose k-points may differ, another magnetic order has nearly the lowest one's energy, and a gap in r²SCAN+U that is about 0.6 eV narrower."]}, "run_times": {"this_property": ["r²SCAN single point (12 atoms, 84 k-points, spin-polarised): 20 s on 4 vCPUs (Intel Xeon).", "NumPy and SciPy, dipolar sum over the spin density: 10 s on 4 vCPUs (Intel Xeon).", "r²SCAN single point with force-theorem magnetic anisotropy, continued from the converged state, 2 runs (12 atoms, 84 k-points, 672-point k-mesh for the non-self-consistent bands, spin-polarised): 2.7 to 3.3 min each on 4 vCPUs (Intel Xeon).", "Together these used 26 vCPU-minutes."]}}